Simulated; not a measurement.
{"material": "amorphous Si₇₅Mg₂₅ oxide", "family": "silicate glasses and oxynitrides", "design": {"base": "Si", "second": "Mg", "second_percent": 25, "third": null, "third_percent": 0, "fourth": null, "fourth_percent": 0, "nitrogen": 0}, "nominal_atomic_percent": {"Mg": 9.09, "O": 63.64, "Si": 27.27}, "method": "One cell of this glass, which learned potentials quenched from the melt and DFT then relaxed. One cell's values scatter about the glass's. Springs kept the hot anions from pairing. So fast a quench leaves more disorder than a real glass has, and the composition may really crystallise or unmix. VASP then calculated the cells in r²SCAN+rVV10 at one k-point, without spin. A cell counts as relaxed if no force is over 0.15 eV/Å. A learned potential proposes how the ions follow a strain or a field, and directions in which it slides are pinned. That can leave one cell's modulus a fifth too high. The moduli are Voigt's averages, an upper bound. Neighbours are counted within 1.32 times the cation's usual distance to its three nearest anions, and their means are over the cations. The mean bond length averages each kind of bond's median. The formation energy is from the elements' crystals and molecules, whose runs had their own cutoff and k-meshes, with no correction. The electrons' responses are plain r²SCAN's. The spectrum is of independent electrons on a finer mesh, with the empty bands raised by HSE06's shift. Tauc's line is fitted where α is 30,000 to 200,000 per cm, and no gap is given where it ends well below the cells' lowest transitions. The index is at 633 nm, from ε∞ in a finite field, with that spectrum's dispersion.", "check_against_measurements": {"summary": "Against measurements on dense films and bulk glasses of oxides and oxynitrides, this method's mean error, and its root-mean-square error in a change, were: density 1% low and 5% (45 cases); Young's modulus 18% low and 21% (29 cases); index 1% high and 3% (34 cases); dielectric constant κ 3% low and 37% (76 cases); Tauc gap 13% low and 23% (31 cases, and 1 with no value). Over amorphous materials of all sorts, they were 1% high and 2% for 50 bond lengths, and 1% high and 13% for 53 coordination numbers. No formation energy or thermal conductivity was compared.", "properties": {"density": {"bar": "met", "least_change_taken_as_resolved": "12%"}, "Young's modulus": {"bar": "missed, with an error in a change of 21% (23% among films), against a bar of 11% and 64% for predicting no change", "least_change_taken_as_resolved": "26%"}, "refractive index": {"bar": "missed, with an error in a change of 4.1% among films, against a bar of 3.5% and 19% for predicting no change", "least_change_taken_as_resolved": "7%"}, "dielectric constant κ": {"bar": "missed, with an error in a change of 37% (45% among films), against a bar of 15% and 90% for predicting no change", "least_change_taken_as_resolved": "57%"}, "Tauc gap": {"bar": "missed, with an error in a change of 23%, against a bar of 9% and 39% for predicting no change", "least_change_taken_as_resolved": "26%"}, "mean bond length": {"bar": "missed, with an error in a change of 2.7% among films, against a bar of 2% and 22% for predicting no change", "least_change_taken_as_resolved": "4%"}, "mean coordination number": {"bar": "missed, with an error in a change of 13% (15% among films), against a bar of 10% and 69% for predicting no change", "least_change_taken_as_resolved": "17%"}}}, "atoms_in_the_cell": {"Mg": 9, "O": 63, "Si": 27}, "density_g_per_cm3": 2.351, "youngs_modulus_gpa": 87.23, "mean_coordination": 4.083, "mean_bond_length_angstrom": 1.718, "formation_energy_ev_per_atom": -2.967, "bulk_modulus_gpa": 58.002, "shear_modulus_gpa": 34.91, "failures": [], "structure_from_the_learned_potential": {"cubic_cell_side_angstrom": 11.213, "positions_angstrom": {"Mg": [[4.857, 7.45, 9.567], [5.535, 2.058, 0.54], [7.764, 9.108, 9.027], [5.685, 0.632, 4.317], [7.306, 0.437, 10.308], [4.016, 7.458, 6.547], [0.316, 1.74, 1.106], [7.134, 8.945, 5.368], [3.385, 2.668, 2.644]], "O": [[8.473, 10.675, 2.343], [10.781, 7.345, 5.227], [5.914, 10.252, 3.045], [3.858, 8.572, 2.619], [4.783, 8.791, 7.995], [8.24, 3.423, 8.4], [8.018, 2.812, 3.526], [3.849, 10.774, 4.192], [4.155, 6.086, 8.315], [1.265, 3.087, 5.401], [6.85, 7.645, 9.939], [2.067, 4.757, 0.152], [0.118, 7.372, 7.789], [3.794, 11.056, 8.972], [1.285, 0.167, 4.724], [1.932, 9.202, 8.653], [4.297, 7.402, 0.214], [10.32, 9.213, 3.588], [6.591, 6.301, 1.06], [11.197, 0.292, 10.723], [0.376, 5.238, 6.38], [10.373, 2.011, 8.956], [7.8, 9.636, 7.159], [6.513, 2.166, 10.03], [5.677, 3.904, 8.166], [3.647, 2.697, 0.663], [1.503, 7.049, 10.051], [6.261, 10.287, 9.545], [10.112, 3.038, 6.61], [8.773, 4.942, 1.213], [6.556, 3.599, 1.403], [10.346, 9.497, 0.933], [8.817, 10.461, 10.136], [7.25, 11.185, 5.185], [7.047, 4.681, 10.309], [10.838, 8.972, 9.689], [11.139, 0.127, 2.381], [3.461, 4.009, 4.163], [1.335, 2.363, 10.559], [6.535, 0.421, 0.9], [11.039, 5.962, 0.483], [10.144, 2.755, 1.865], [3.404, 3.669, 9.383], [5.402, 2.104, 3.055], [8.244, 7.806, 4.431], [1.355, 0.622, 8.441], [5.198, 8.724, 5.063], [1.584, 1.913, 2.724], [3.385, 3.924, 6.855], [4.175, 5.991, 2.621], [5.795, 0.135, 7.263], [6.027, 4.557, 3.799], [3.427, 1.708, 5.347], [10.0, 6.759, 2.754], [2.134, 7.332, 6.104], [10.376, 1.663, 4.226], [2.053, 7.018, 1.471], [8.837, 7.385, 0.395], [8.412, 1.036, 7.433], [2.801, 10.606, 6.629], [10.257, 4.157, 4.255], [4.655, 6.082, 5.387], [6.87, 8.963, 1.06]], "Si": [[4.661, 9.371, 3.727], [9.766, 7.727, 4.053], [2.789, 0.194, 5.261], [11.073, 3.924, 5.647], [4.597, 5.33, 4.048], [2.443, 10.642, 8.204], [10.009, 10.154, 2.364], [0.527, 1.047, 3.617], [6.841, 3.511, 9.202], [7.218, 7.597, 0.285], [6.558, 3.271, 3.037], [9.279, 2.369, 7.788], [7.375, 11.16, 6.777], [2.676, 3.402, 10.771], [0.655, 6.863, 6.314], [3.675, 7.237, 1.657], [6.969, 10.378, 1.792], [9.685, 6.298, 1.263], [1.381, 6.236, 0.236], [9.663, 2.898, 3.361], [10.271, 10.092, 10.665], [7.263, 4.891, 0.671], [5.159, 10.316, 8.404], [4.161, 4.504, 8.168], [2.864, 3.263, 5.52], [0.48, 1.348, 9.556], [0.811, 8.091, 9.027]]}}, "structure_relaxed_by_dft": {"cubic_cell_side_angstrom": 11.192, "positions_angstrom": {"Mg": [[4.829, 7.441, 9.547], [5.522, 2.049, 0.532], [7.746, 9.089, 9.018], [5.67, 0.638, 4.325], [7.319, 0.456, 10.297], [4.01, 7.459, 6.541], [0.332, 1.721, 1.102], [7.125, 8.935, 5.367], [3.376, 2.665, 2.634]], "O": [[8.469, 10.648, 2.338], [10.744, 7.308, 5.221], [5.911, 10.236, 3.051], [3.856, 8.555, 2.612], [4.778, 8.788, 7.985], [8.231, 3.435, 8.389], [7.994, 2.802, 3.517], [3.836, 10.753, 4.174], [4.13, 6.088, 8.292], [1.256, 3.062, 5.374], [6.809, 7.638, 9.922], [2.063, 4.74, 0.168], [0.135, 7.348, 7.774], [3.792, 11.054, 8.959], [1.275, 0.165, 4.727], [1.948, 9.179, 8.651], [4.281, 7.378, 0.212], [10.307, 9.191, 3.601], [6.567, 6.294, 1.08], [0.0, 0.28, 10.71], [0.404, 5.223, 6.352], [10.359, 2.013, 8.945], [7.794, 9.621, 7.15], [6.492, 2.17, 10.0], [5.669, 3.912, 8.121], [3.646, 2.682, 0.663], [1.518, 7.022, 10.032], [6.268, 10.297, 9.524], [10.092, 3.041, 6.59], [8.746, 4.927, 1.208], [6.526, 3.591, 1.398], [10.349, 9.455, 0.944], [8.81, 10.435, 10.134], [7.251, 11.168, 5.168], [7.0, 4.69, 10.286], [10.833, 8.943, 9.676], [11.127, 0.122, 2.379], [3.456, 3.997, 4.157], [1.347, 2.353, 10.529], [6.536, 0.434, 0.903], [11.007, 5.953, 0.466], [10.114, 2.726, 1.842], [3.414, 3.673, 9.371], [5.376, 2.096, 3.053], [8.213, 7.791, 4.414], [1.342, 0.604, 8.414], [5.188, 8.713, 5.067], [1.585, 1.913, 2.723], [3.358, 3.913, 6.847], [4.156, 5.97, 2.615], [5.784, 0.144, 7.234], [6.016, 4.55, 3.795], [3.422, 1.7, 5.346], [9.978, 6.747, 2.741], [2.135, 7.347, 6.079], [10.344, 1.655, 4.218], [2.035, 7.01, 1.479], [8.804, 7.371, 0.386], [8.4, 1.045, 7.429], [2.812, 10.571, 6.615], [10.236, 4.15, 4.227], [4.642, 6.075, 5.385], [6.843, 8.953, 1.061]], "Si": [[4.657, 9.354, 3.724], [9.741, 7.706, 4.045], [2.783, 0.187, 5.251], [11.053, 3.916, 5.621], [4.585, 5.32, 4.045], [2.449, 10.617, 8.187], [10.004, 10.124, 2.368], [0.524, 1.048, 3.616], [6.822, 3.517, 9.174], [7.183, 7.587, 0.288], [6.535, 3.26, 3.029], [9.268, 2.378, 7.776], [7.373, 11.147, 6.763], [2.68, 3.394, 10.752], [0.662, 6.85, 6.293], [3.66, 7.219, 1.658], [6.961, 10.366, 1.795], [9.658, 6.286, 1.253], [1.375, 6.217, 0.241], [9.637, 2.885, 3.341], [10.265, 10.057, 10.657], [7.232, 4.884, 0.669], [5.157, 10.314, 8.389], [4.149, 4.505, 8.143], [2.852, 3.252, 5.507], [0.482, 1.338, 9.537], [0.827, 8.066, 9.012]]}}, "run_times": ["melt and quench on the learned potential PET-MAD-S 1.6 (with VASP's single points, to correct its pressure), 6 runs (99 atoms): 4,742 to 6,490 s each on 4 vCPUs (AMD EPYC, Intel Xeon).", "r²SCAN+rVV10 relaxation in VASP, 6 runs (99 atoms): 214 to 623 s each on 16 vCPUs (AMD EPYC, Intel Xeon).", "r²SCAN response to a field in VASP, 4 runs (99 atoms): 677 to 1,284 s each on 16 vCPUs (AMD EPYC, Intel Xeon).", "r²SCAN response to a field in VASP (again, by damped steps, as the Born charges had missed their sum rule), 3 runs (99 atoms): 911 to 2,618 s each on 16 vCPUs (AMD EPYC, Intel Xeon).", "r²SCAN+rVV10 force constants in VASP, 4 runs (99 atoms): 373 to 854 s each on 16 vCPUs (AMD EPYC, Intel Xeon).", "r²SCAN+rVV10 elastic constants in VASP, 6 runs (99 atoms): 732 to 1,720 s each on 16 vCPUs (AMD EPYC, Intel Xeon).", "HSE06 levels in VASP, 4 runs (99 atoms): 128 to 178 s each on 16 vCPUs (AMD EPYC).", "r²SCAN optical spectrum in VASP, 4 runs (99 atoms): 324 to 701 s each on 16 vCPUs (AMD EPYC, Intel Xeon)."]}